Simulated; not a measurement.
{"formula": "Mg2B24C", "space_group": "P-4n2", "property": "band gap", "method": {"name": "HSE06, without phonons or spin–orbit coupling, but for the values that name the coupling", "program": "dft", "known_error": "In our tests on 150 semiconductors to which it gave 1 to 4 eV, HSE06 missed the measured gap by 0.3 eV on average, and was up to about 1 eV too narrow in ionic ones."}, "values": {"band_gap_eV": 3.39, "gap_type": "direct", "valence_top_at": "A", "conduction_bottom_at": "A", "least_direct_gap_eV": 3.39, "band_gap_with_spin_orbit_eV": 3.39}, "structure": {"cell": {"a": 8.947, "c": 5.077}, "sites": [["Mg", "2a", 0, 0, 0], ["Mg", "2c", 0, 0.5, 0.25], ["B", "8i", 0.0778, 0.2407, 0.9153], ["B", "8i", 0.0797, 0.3252, 0.5985], ["B", "8i", 0.0926, 0.7692, 0.0874], ["B", "8i", 0.0985, 0.6938, 0.4164], ["B", "8i", 0.116, 0.1283, 0.6245], ["B", "8i", 0.2354, 0.2514, 0.4149], ["C", "2b", 0, 0, 0.5]], "relaxed_in": "r²SCAN", "starting_structure": "a calculated one from the Materials Project"}, "ground_state": {"method": "r²SCAN", "program": "dft", "energy_above_hull_meV_per_atom": 0, "band_gap_eV": 2.74, "magnetic_order": "none"}, "notes_on_the_results": {"notes": ["Spin–orbit coupling doesn't change the gap in r²SCAN on this structure, and so is taken not to change HSE06's."]}, "run_times": {"this_property": ["HSE06 single point with band energies (54 atoms, 45 k-points, bands at 1 k-point): 1.9 min on 16 vCPUs (AMD EPYC).", "r²SCAN+SOC single point with band energies (54 atoms, 24 k-points, with a search for the band edges): 11 min on 16 vCPUs (AMD EPYC).", "Together these used 3.4 vCPU-hours.", "Of these, the runs added for a study of the band edges with spin–orbit coupling used 2.9 vCPU-hours."]}}